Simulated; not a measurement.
{"formula": "RbBaCrF6", "space_group": "Imma", "property": "Bader charges", "method": {"name": "r²SCAN+U (U = 1 eV on Cr), with Bader's analysis of the density", "program": "our DFT code", "known_error": "In our tests on over 100 crystals, our DFT code's and VASP's mean charges of an element differed by 0.01 e in the median, and by about 0.3 e at most, in perchlorates, where our DFT code's match a calculation with all the electrons."}, "notes": ["Sites are numbered by element in the order of the structure's list, and are given only where an element's atoms differ by 0.05 e or more.", "A Bader charge is not an oxidation state: in a salt it's usually smaller, and in an alloy it also counts how the atoms share the space.", "Our own script averages the atoms' charges, and gives any maximum of the density on a bond between two like atoms of a non-metal or metalloid to those atoms.", "The remaining notes are on the crystal's structure and ground state.", "In our tests on five chlorides and bromides, the gap in r²SCAN with a U was up to 1.5 eV too narrow. We have tested no fluoride, whose gap may be several eV too narrow.", "r²SCAN+U can choose the wrong magnetic order, or give one to a crystal that really has none."], "caution": "The crystal's structure or ground state is in some doubt; see the notes after the results.", "values": {"mean_charges_e": {"Rb": 0.93, "Ba": 1.72, "Cr": 2.05, "F": -0.78}, "charges_of_unlike_sites_e": {"F1": -0.76, "F2": -0.86, "F3": -0.77}, "mean_basin_volumes_Å3": {"Rb": 28.6, "Ba": 24.4, "Cr": 7.5, "F": 16.3}}, "structure": {"cell": {"a": 7.508, "b": 8.505, "c": 10.164}, "sites": [["Rb", "4e", 0, 0.25, 0.5878], ["Ba", "4a", 0, 0, 0], ["Cr", "4c", 0.25, 0.25, 0.25], ["F", "4e", 0, 0.25, 0.1895], ["F", "4e", 0, 0.25, 0.8643], ["F", "16j", 0.2056, 0.0932, 0.378]], "relaxed_in": "r²SCAN+U (U = 1 eV on Cr)", "starting_structure": "a calculated one from the Alexandria database"}, "ground_state": {"method": "r²SCAN+U", "program": "our DFT code", "energy_above_hull_meV_per_atom": 54, "magnetic_order": "ferromagnetic", "kind_of_order_is_decided_in_this_method": false}, "notes_on_the_results": {"notes": ["The basins leave out 2% of the cell, where the density is under 0.001 electrons per bohr³.", "The remaining notes are on the crystal's structure and ground state.", "The magnetic order is undecided, since the lowest states are too close to rank with confidence.", "The gap depends on the order: in r²SCAN+U and on the same k-points, another state, with opposed spins and no net moment, has a gap that is 0.07 eV wider."]}, "run_times": {"this_property": ["Our DFT code, r²SCAN+U single point with Bader charges (18 atoms, 128 k-points, spin-polarised): 30 s on 16 vCPUs (Intel Xeon)."]}}